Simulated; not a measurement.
{"formula": "MgP4", "space_group": "P2_1/c", "property": "quasiparticle band gap", "method": {"name": "G₀W₀ from r²SCAN, without phonons or spin–orbit coupling", "program": "dft", "known_error": "In our tests on 44 semiconductors without heavy atoms, none an oxide, G₀W₀ from r²SCAN missed the measured band gap by 0.15 eV on average, and was more often too wide."}, "notes": ["The DFT code gives the quasiparticle levels, and our own scripts extrapolate them in plane waves and k-points and interpolate them onto a denser mesh of k-points.", "Coordinates of k are in the reciprocal axes of the conventional cell."], "structure": {"cell": {"a": 5.176, "b": 5.104, "c": 7.56, "beta": 98.76}, "sites": [["Mg", "2a", 0, 0, 0], ["P", "4e", 0.2536, 0.206, 0.7536], ["P", "4e", 0.3975, 0.6086, 0.0994]], "relaxed_in": "r²SCAN", "starting_structure": "a measured one from the Crystallography Open Database"}, "values": {"band_gap_eV": 1.37, "gap_type": "indirect", "valence_top_at": "Γ", "conduction_bottom_at": "near k = (0.12, 0, −0.21)", "least_direct_gap_eV": 1.51, "least_direct_gap_at": "Γ", "numerical_error_eV": 0.06, "quasiparticle_weight_at_valence_top": 0.76, "quasiparticle_weight_at_conduction_bottom": 0.78, "gap_between_the_same_states_in_r²SCAN_eV": 0.77, "gap_between_the_same_states_with_bare_exchange_eV": 6.0}, "ground_state": {"method": "r²SCAN", "program": "dft", "energy_above_hull_meV_per_atom": 0, "band_gap_eV": 0.77, "magnetic_order": "none"}, "notes_on_the_results": {"notes": ["At their nearest, the two edges' k-points lie 0.21 Å⁻¹ apart.", "On 64 k-points, with the screening and the empty bands cut off at 100 eV, G₀W₀'s gap is an unconverged 1.28 eV. Extrapolating the mesh, from 32 and 64 points, changes that by 0.00 eV. Extrapolating the basis, by runs with harder PAW files and cutoffs of up to 260 eV on a coarser mesh, and by a remainder that is fitted to higher cutoffs in small cells, changes it by +0.10 eV. An edge lies between the mesh's points, where the correction is interpolated. The numerical error is about ±0.06 eV, mostly from the basis."]}, "run_times": {"this_property": ["G₀W₀@r²SCAN quasiparticle energies with their ground state, 4 runs (10 atoms): from 12 s (4 k-points, 478 bands, 100 eV screening cutoff) to 43 s (32 k-points, 478 bands, 100 eV screening cutoff) on 4 vCPUs (AMD EPYC), summing to 1.7 min.", "G₀W₀@r²SCAN quasiparticle energies with their ground state, 2 runs (10 atoms): 31 s (4 k-points, 1,909 bands, 260 eV screening cutoff) and 33 s (64 k-points, 478 bands, 100 eV screening cutoff) on 16 vCPUs (AMD EPYC).", "r²SCAN single point with band energies (10 atoms, 120 k-points, bands at 24 k-points): 9 s on 4 vCPUs (AMD EPYC).", "Together these used 24 vCPU-minutes."]}}